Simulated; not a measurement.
{"formula": "Sc8PtGa2", "space_group": "C2/m", "property": "Bader charges", "method": {"name": "r²SCAN, with Bader's analysis of the density", "program": "our DFT code", "known_error": "In our tests on over 100 crystals, our DFT code's and VASP's mean charges of an element differed by 0.01 e in the median, and by about 0.3 e at most, in perchlorates, where our DFT code's match a calculation with all the electrons."}, "notes": ["Sites are numbered by element in the order of the structure's list, and are given only where an element's atoms differ by 0.05 e or more.", "A Bader charge is not an oxidation state: in a salt it's usually smaller, and in an alloy it also counts how the atoms share the space.", "Our own script averages the atoms' charges, and gives any maximum of the density on a bond between two like atoms of a non-metal or metalloid to those atoms.", "Electrons between the atoms, as in an electride, count as an atom's unless the density has a maximum there.", "The values leave out spin–orbit coupling."], "structure": {"cell": {"a": 17.531, "b": 4.585, "c": 6.103, "beta": 104.6}, "sites": [["Sc", "4i", 0.0909, 0, 0.4623], ["Sc", "4i", 0.1554, 0, 0.9936], ["Sc", "4i", 0.2839, 0, 0.6734], ["Sc", "4i", 0.4745, 0, 0.2171], ["Pt", "2a", 0, 0, 0], ["Ga", "4i", 0.3179, 0, 0.2479]], "relaxed_in": "r²SCAN", "starting_structure": "a calculated one from the Alexandria database"}, "values": {"mean_charges_e": {"Sc": 1.07, "Pt": -3.33, "Ga": -2.63}, "charges_of_unlike_sites_e": {"Sc1": 1.07, "Sc2": 1.12, "Sc3": 1.13, "Sc4": 0.97}, "mean_basin_volumes_Å3": {"Sc": 15.9, "Pt": 40.1, "Ga": 35.0}}, "ground_state": {"method": "r²SCAN", "program": "our DFT code", "energy_above_hull_meV_per_atom": 73, "magnetic_order": "none"}, "run_times": {"this_property": ["Our DFT code, r²SCAN single point with Bader charges (11 atoms, 405 k-points): 19 s on 16 vCPUs (AMD EPYC)."]}}